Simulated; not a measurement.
{"formula": "Ti3V2O9", "space_group": "C2/c", "property": "surface energy and band edges", "of": {"face": "(1 0 0)", "termination": "O, with Ti at 0.17 Å beneath it as cut"}, "method": {"name": "r²SCAN+U (U = 1.4 eV on Ti and 1 eV on V) on a slab", "program": "dft", "known_error": "Magnets with a gap are untested, and on ten faces of other crystals ionisation energies were on average 0.8 eV too low in r²SCAN and 0.4 eV off in HSE06, and up to 1.7 and 1.1 too low. No slab in those tests had a U."}, "notes": ["The slab was started in the crystal's magnetic order, and no other was tried at the face.", "The band edges are the crystal's own, and leave out the face's states in the gap.", "The moments are sizes, for each element's outermost atoms, however deep those lie. Each is within a sphere whose radius is about 0.4 of its atom's shortest bond, so a change in that bond at the face changes the value by that alone.", "The cut breaks 22.5 Ti–O (1.96 to 2.03 Å) bonds per nm², for the two new faces together.", "In the slab's middle, the orbitals that have a U started from the crystal's own filling. Near its faces they went on from a thinner slab's, which had started from that too. The free atoms were slightly shaken. The outer ions' other fillings weren't searched, and one may lie lower.", "The slab is bare and stoichiometric. A learned potential (PET-OMat) chose its cut and starting positions, from which r²SCAN+U relaxed it, with its middle held. A reconstruction may have been missed.", "The remaining notes are on the crystal's structure and ground state.", "In our tests on oxides, the gap in r²SCAN with a U missed measured ones by 0.5 eV on average, and was about as often too wide as too narrow.", "r²SCAN+U can choose the wrong magnetic order, or give one to a crystal that really has none."], "values": {"surface_energy_J_per_m2": 1.08, "ionisation_energy_eV": 5.88, "electron_affinity_eV": 4.7, "gap_at_face_eV": 0.9, "filled_surface_states_above_valence_top_eV": 0.28, "tensile_surface_stress_averaged_over_directions_N_per_m": 2.4, "outer_atoms_move_out_from_slab_middle_A": {"O": 0.37}, "moment_within_spheres_of_topmost_atoms_μB": {"V": 1.38}, "their_moment_within_spheres_in_the_crystal_μB": {"V": 1.42}}, "structure": {"cell": {"a": 16.96, "b": 5.032, "c": 7.075, "beta": 105.66}, "sites": [["Ti", "4a", 0, 0, 0], ["Ti", "8f", 0.2156, 0.0027, 0.076], ["V", "8f", 0.0749, 0.5004, 0.3953], ["O", "4e", 0, 0.8206, 0.25], ["O", "8f", 0.0442, 0.3402, 0.1261], ["O", "8f", 0.1082, 0.1436, 0.521], ["O", "8f", 0.1767, 0.33, 0.9332], ["O", "8f", 0.2263, 0.1734, 0.3209]], "relaxed_in": "r²SCAN+U (U = 1.4 eV on Ti and 1 eV on V)", "starting_structure": "a calculated one from the Open Quantum Materials Database", "slab": {"atoms": 84, "thickness_A": 24.5, "surface_cell": {"a": 5.03, "b": 7.07, "gamma": 90.0}}}, "ground_state": {"method": "r²SCAN+U", "program": "dft", "energy_above_hull_meV_per_atom": 14, "magnetic_order": "antiferromagnetic"}, "notes_on_the_results": {"notes": ["A calculation of the band edges in HSE06 failed."]}, "run_times": {"this_property": ["The learned potential PET-OMat, first guess at the structure, which DFT may not use (28 atoms): 11 s on 4 vCPUs (AMD EPYC).", "The learned potential PET-OMat, screening and relaxations of candidate slabs, 5 runs: from 1.8 min (at most 96 atoms, 1 face) to 12 min (at most 200 atoms, 7 faces) on 16 vCPUs (AMD EPYC), summing to 28 min.", "r²SCAN+U relaxation in a fixed cell, 10 runs (spin-polarised): from 53 s (28 atoms, 36 k-points, 6 steps) to 11 min (196 atoms, 2 k-points, cell with vacuum, 9 steps) on 16 vCPUs, summing to 38 min.", "r²SCAN+U relaxation in a fixed cell (308 atoms, 2 k-points, spin-polarised, cell with vacuum, 9 steps): 12 min on 32 vCPUs (AMD EPYC).", "r²SCAN+U single point, 22 runs (spin-polarised): from 19 s (28 atoms, 36 k-points) to 34 min (84 atoms, 77 k-points, cell with vacuum) on 16 vCPUs (AMD EPYC), summing to 2.0 h.", "r²SCAN+U single point (308 atoms, 6 k-points, spin-polarised, cell with vacuum): 10 min on 32 vCPUs (AMD EPYC).", "r²SCAN+U single point with band energies, 3 runs (spin-polarised): from 13 s (28 atoms, 36 k-points, bands at 1 k-point) to 4.3 min (84 atoms, 24 k-points, bands at 29 k-points, cell with vacuum) on 16 vCPUs (AMD EPYC), summing to 8.3 min.", "r²SCAN+U single point with band energies (308 atoms, 6 k-points, bands at 11 k-points, spin-polarised, cell with vacuum): 25 min on 32 vCPUs (AMD EPYC).", "HSE06 single point with band energies (28 atoms, 36 k-points, bands at 3 k-points, spin-polarised): 2.8 min on 16 vCPUs (AMD EPYC).", "HSE06 single point, unfinished (56 atoms, 12 k-points, spin-polarised, cell with vacuum): 20 h on 16 vCPUs (AMD EPYC).", "HSE06 single point (56 atoms, 8 k-points, spin-polarised, cell with vacuum): 1.9 h on 16 vCPUs (AMD EPYC).", "HSE06 single point, out of memory (196 atoms, 2 k-points, spin-polarised, cell with vacuum): 27 s on 16 vCPUs (AMD EPYC).", "Together these used 429 vCPU-hours.", "These runs were for 6 cuts of its faces together."]}}